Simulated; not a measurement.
{"formula": "Au4Al2Sn", "space_group": "R-3m", "property": "relaxed structure and formation energy", "method": {"name": "r²SCAN", "program": "our DFT code", "known_error": "On alloys and other crystals with few anions or none in our tests, it missed measured formation enthalpies by 0.05 eV per atom and volumes by 1.5% on average. Its competing phases and elements may have used any of our builds. Put on one zero, their energies agreed within 0.13 meV per atom in nine of ten, but about one magnetic run in fifty ended in another state."}, "notes": ["A learned potential took the relaxation's first steps, and DFT finished it. No distortion of lower symmetry was looked for, except any that an order of spins or orbitals brings, so the crystal may be unstable against one.", "The values with spin–orbit coupling rest on a further run, with no atom moved. All the others leave it out. In our tests on six compounds, our DFT code and VASP differed by 0.01 eV per atom on average in the coupling's effect on the formation energy.", "The hull is built from a list of measured and predicted phases of these elements, in the same method. Most of those were relaxed by a learned potential and then loosely by DFT, which in a few left the potential's cell as it was.", "In our tests the cohesive energies of 22 transition metals missed by 0.4 eV per atom on average, and a compound carries its elements' errors in proportion.", "The states at the Fermi level are averaged over about 0.1 eV.", "A label such as Au1 counts that element's sites, in the structure's order.", "The formation energy is relative to fcc Au, fcc Al and grey Sn.", "Our list of phases has no other structure of this formula, so none was compared.", "r²SCAN puts grey tin, the reference for Sn, about 0.1 eV per atom too far below white tin, the metal (against the real difference in Mehl et al., arXiv:2010.07168). So a metal's formation energy can be about 0.1 eV too high for each Sn atom, as our fit to measured intermetallics also finds, with a wide scatter. That changes its energy above the hull only where elemental Sn is a competing phase."], "values": {"formation_energy_eV_per_atom": -0.235, "energy_above_hull_meV_per_atom": 63, "cohesive_energy_eV_per_atom": 3.68, "band_gap_eV": 0.0, "states_at_fermi_level_per_eV_per_atom": 0.25, "unenhanced_sommerfeld_coefficient_mJ_per_K2_per_mol_of_atoms": 0.59, "density_g_per_cm3": 11.86, "volume_Å3_per_atom": 19.22, "magnetic_order": "none", "formation_energy_with_spin_orbit_eV_per_atom": -0.247, "band_gap_with_spin_orbit_eV": 0.0, "states_at_fermi_level_with_spin_orbit_per_eV_per_atom": 0.26, "dimensions_of_bonding": 3, "is_polar": false, "nearest_neighbours_Å": {"Au–Al": 2.54, "Au–Sn": 2.75}, "neighbours": {"Au1 and Au2": "6 Al at 2.65 to 2.66 Å and 6 Au at 3.12 to 3.13 Å", "Au3": "4 Al (3 at 2.70 and 1 at 2.72 Å) and 6 Au (3 at 2.95 and 3 at 3.13 Å)", "Au4": "1 Al at 2.54 Å, 3 Sn at 2.75 Å and 4 Au (1 at 2.93 and 3 at 2.95 Å)", "Au5": "4 Al (1 at 2.69 and 3 at 2.71 Å), 4 Au (1 at 2.93 and 3 at 3.12 Å) and 3 Sn at 3.11 Å", "Al1": "8 Au at 2.54 to 2.72 Å and 3 Al at 3.05 Å", "Al2": "7 Au (3 at 2.65, 1 at 2.69 and 3 at 2.71 Å), 1 Sn at 2.83 Å and 3 Al at 3.03 Å", "Sn": "6 Au (3 at 2.75 and 3 at 3.11 Å) and 1 Al at 2.83 Å"}, "lowest_mixture_of_other_formulas": [{"formula": "Au7Al4", "space_group": "P2_1/m", "share_of_atoms": 0.629, "formation_energy_eV_per_atom": -0.349, "structure_is_from": "our own calculations"}, {"formula": "AuSn", "space_group": "P6_3/mmc", "share_of_atoms": 0.286, "formation_energy_eV_per_atom": -0.13, "structure_is_from": "the Materials Project"}, {"formula": "AuAl2", "space_group": "Fm-3m", "share_of_atoms": 0.086, "formation_energy_eV_per_atom": -0.483, "structure_is_from": "the Materials Project"}], "energy_above_that_mixture_meV_per_atom": 63}, "structure": {"cell": {"a": 4.356, "c": 49.121}, "sites": [["Au", "3a", 0, 0, 0], ["Au", "3b", 0, 0, 0.5], ["Au", "6c", 0, 0, 0.1289], ["Au", "6c", 0, 0, 0.2359], ["Au", "6c", 0, 0, 0.2957], ["Al", "6c", 0, 0, 0.1842], ["Al", "6c", 0, 0, 0.3505], ["Sn", "6c", 0, 0, 0.4081]], "relaxed_in": "r²SCAN", "before_relaxation": {"source": "a calculated one from the Alexandria database", "space_group": "R-3m", "cell": {"a": 4.414, "c": 49.311}, "sites": [["Au", "3a", 0, 0, 0], ["Au", "3b", 0, 0, 0.5], ["Au", "6c", 0, 0, 0.129], ["Au", "6c", 0, 0, 0.236], ["Au", "6c", 0, 0, 0.2958], ["Al", "6c", 0, 0, 0.1843], ["Al", "6c", 0, 0, 0.3507], ["Sn", "6c", 0, 0, 0.4087]]}}, "notes_on_the_results": {"notes": ["No lower state came from starting with parallel spins."]}, "run_times": {"relaxation_and_ground_state": ["The learned potential PET-MAD, first guess at the structure, which DFT may not use (14 atoms): 17 s on 4 vCPUs (AMD EPYC).", "Our DFT code, r²SCAN single point, 5 runs (14 atoms): from 14 s (128 k-points, light settings) to 29 s (361 k-points) on 4 vCPUs (Intel Xeon), summing to 1.9 min.", "Our DFT code, r²SCAN relaxation (14 atoms, 169 k-points, 5 steps): 17 s on 16 vCPUs (Intel Xeon).", "Our DFT code, r²SCAN single point with band energies (14 atoms, 196 k-points, bands at 104 k-points): 13 s on 16 vCPUs (Intel Xeon).", "Our DFT code, r²SCAN single point with density of states (14 atoms, 100 k-points, 800-point k-mesh for the density of states): 6 s on 16 vCPUs (AMD EPYC).", "Our DFT code, r²SCAN+SOC single point with density of states (14 atoms, 100 k-points, 800-point k-mesh for the density of states): 29 s on 16 vCPUs (Intel Xeon).", "Together these used 26 vCPU-minutes."]}}